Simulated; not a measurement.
{"formula": "AlGeS", "space_group": "R-3m", "property": "spin–orbit splittings at the band edges", "method": {"name": "r²SCAN with spin–orbit coupling", "program": "dft", "known_error": "In our tests on 11 semiconductors with no atom heavier than tellurium, r²SCAN's split-off energies were typically 5% under the measured ones (in Carrier and Wei, arXiv:cond-mat/0403409), while its gaps are usually too narrow, and its spin splittings have had only one test against measurement (Sakano et al., arXiv:1205.3005)."}, "notes": ["The bands, and so the gap, were made self-consistent with spin–orbit coupling, with no atom moved.", "The crystal has an inversion, which with time reversal keeps every level twofold, so no band's spins are split.", "Coordinates of k are in the reciprocal axes of the conventional cell."], "caution": "The crystal's structure or ground state is in some doubt; see the notes after the results.", "structure": {"cell": {"a": 3.754, "c": 32.632}, "sites": [["Al", "6c", 0, 0, 0.2442], ["Ge", "6c", 0, 0, 0.3188], ["S", "6c", 0, 0, 0.1177]], "relaxed_in": "r²SCAN+rVV10", "starting_structure": "a calculated one from the Alexandria database"}, "values": {"r²SCAN_gap_without_the_coupling_eV": 0.61, "r²SCAN_gap_with_the_coupling_eV": 0.51, "valence_top_at": "Γ", "conduction_bottom_at": "near k = (0, 0.47, 1.49)", "valence_spin_splitting_meV": 0, "valence_spin_splitting_coefficient_α_eV_Å": 0, "conduction_spin_splitting_meV": 0, "conduction_spin_splitting_coefficient_α_eV_Å": 0}, "ground_state": {"method": "r²SCAN+rVV10", "program": "dft", "energy_above_hull_meV_per_atom": 66, "magnetic_order": "none"}, "notes_on_the_results": {"notes": ["Without the coupling, neither edge is a threefold level that lies clear of the other bands, so no split-off energy is given.", "The remaining notes are on the crystal's structure and ground state.", "At its size, the gap in r²SCAN+rVV10 is typically 20 to 40% too narrow, by our tests, and can be under half the real one."]}, "run_times": {"this_property": ["r²SCAN single point, 2 runs (6 atoms): 5 s (100 k-points) and 6 s (432 k-points) on 4 vCPUs (AMD EPYC).", "r²SCAN single point with band energies, 4 runs (6 atoms, 169 k-points): from 6 s (bands at 11 k-points) to 10 s (bands at 88 k-points) on 4 vCPUs (AMD EPYC), summing to 30 s.", "r²SCAN+SOC single point with band energies (6 atoms, 98 k-points, with a search for the band edges over many further k-points): 6 s on 16 vCPUs (AMD EPYC).", "Together these used 4.3 vCPU-minutes."]}}